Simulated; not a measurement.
{"material": "amorphous Ca₂Ga₂O₅ on Si", "family": "amorphous insulators on silicon, germanium and other cubic channels", "design": {"channel": "Si", "host": "Ga", "guest": "Ca", "share": 0.5, "nitrogen": 0}, "what": "one periodic stack of amorphous Ca₂Ga₂O₅ and Si(001), with two interfaces", "formula": "Ca28Ga28O86Si88", "method": "A stack is periodic, with two abrupt interfaces on Si(001), and has no native oxide, interlayer, hydrogen or fixed charge. The insulator has just enough extra anions to take the electrons of the faces' cut bonds. The insulator was melted and quenched between the faces by the learned potential PET-MAD, with every mass set to 25 u, under restraints that keep the channel whole, its back bonds free of anions, the anions apart and the film unpolarised. Then r²SCAN relaxed it for up to about eight steps at one k-point, with the channel's inner planes held, and lined up the two sides by the potentials at their atoms. The insulator's edges are medians over 6 cells of the glass alone, which PET-MAD quenched and r²SCAN relaxed. They are from PBE0 with 1/ε∞ of exact exchange, in one snapshot of PET-MAD's zero-point and 300 K vibrations. The channel's edges are HSE06's at r²SCAN's lattice, with the valence edge raised as spin–orbit coupling raises r²SCAN's. The code is our DFT code, but for the channel's lattice and spin–orbit shift and the glass's ε∞, which are VASP's.", "check_against_measurements": {"summary": "This method failed its check, against internal photoemission from one group on 12 channels and photoemission from seven groups on silicon. Between channels, a change in the insulator's conduction edge over the channel's valence edge was 0.68 eV off (root mean square), where 0.5 was allowed and predicting no change gives 0.70. A change of insulator was 0.69 eV off for electrons, against 0.64, and 0.87 for holes, against 0.92. Without silica, both were about twice as far off as predicting no change. Against internal photoemission, the conduction edges of insulators other than silica lay 0.5 eV too low on silicon, on average, and 0.5 eV too high on germanium. Barriers for holes were 0.7 eV too high on average, and Al₂O₃'s and HfO₂'s on silicon 0.9 to 2.3 eV too high. Nine of the alloy channels weren't compared, SiGe among them. The channel's gap, which the barrier for electrons subtracts, is unchecked, as are the density, the permittivity and the bonds.", "properties": {}}, "caveats": ["The potential feels no long-range field, and it sets where the ions near the interface end up, and so the interface's dipole. Melting eight pairs again in r²SCAN moved their mean barriers by up to 0.7 eV, and the standard errors leave that out.", "A stack has a gap if r²SCAN gives it over 0.3 eV at its one k-point. The others are averaged in, and the mean is unsound if they are the majority.", "By our own rule, a cell is partly crystallised if its cations' strongest Bragg peak is over half a perfect crystal's. Glassy ones have 0.15 to 0.4 of it, and some lie between.", "The hybrid's gaps of these glasses can miss those of real films by about 2 eV either way. Silica's is 9.9 eV against a measured 8.9 (Afanas'ev and Stesmans, 2000)."], "this_stack": {"electron_barrier_ev": 0.618, "hole_barrier_ev": 3.587, "r2scan_gap_at_one_k_point_ev": 1.194}, "mean_of_all_stacks": {"electron_barrier_ev": 0.701, "hole_barrier_ev": 3.503, "percent_with_a_gap": 100.0}, "partly_crystallised": false, "strongest_bragg_peak_of_the_cations": 0.239, "mean_atom_of_the_channel_faces": {"bonds_to_insulator_anions": 2.0, "bonds_to_insulator_cations": 0.0, "bonds_along_the_face": 0.0, "share_with_under_four_bonds": 0.0}, "largest_force_left_ev_angstrom": 0.124, "quench_ps": 14.1, "structure_from_learned_potential": {"lattice_angstrom": [[10.88, 0.0, 0.0], [0.0, 10.88, 0.0], [0.0, 0.0, 32.885]], "sites_fractional": [["Si", 0.0034, 0.0269, 0.4138], ["Si", 0.2276, 0.2173, 0.4124], ["Si", 0.9878, 0.4762, 0.4125], ["Si", 0.2536, 0.7831, 0.4207], ["Si", 0.4835, 0.9686, 0.4148], ["Si", 0.7764, 0.2708, 0.4133], ["Si", 0.5215, 0.5179, 0.4132], ["Si", 0.7353, 0.7176, 0.4115], ["Si", 0.1297, 0.3698, 0.3724], ["Si", 0.3758, 0.1139, 0.3726], ["Si", 0.1173, 0.8795, 0.3747], ["Si", 0.3643, 0.6282, 0.3783], ["Si", 0.6269, 0.3746, 0.3721], ["Si", 0.8709, 0.1284, 0.37], ["Si", 0.6256, 0.8659, 0.3727], ["Si", 0.8766, 0.6146, 0.3709], ["Si", 0.0008, 0.2508, 0.33], ["Si", 0.2462, 0.996, 0.3308], ["Si", 1.0, 0.749, 0.3321], ["Si", 0.2516, 0.5015, 0.3327], ["Si", 0.4987, 0.2469, 0.332], ["Si", 0.7461, 0.9972, 0.3313], ["Si", 0.4938, 0.7454, 0.3324], ["Si", 0.7492, 0.4971, 0.3294], ["Si", 0.125, 0.125, 0.2895], ["Si", 0.375, 0.375, 0.2895], ["Si", 0.125, 0.625, 0.2895], ["Si", 0.375, 0.875, 0.2895], ["Si", 0.625, 0.125, 0.2895], ["Si", 0.875, 0.375, 0.2895], ["Si", 0.625, 0.625, 0.2895], ["Si", 0.875, 0.875, 0.2895], ["Si", 0.0, 0.0, 0.2481], ["Si", 0.25, 0.25, 0.2481], ["Si", 0.0, 0.5, 0.2481], ["Si", 0.25, 0.75, 0.2481], ["Si", 0.5, 0.0, 0.2481], ["Si", 0.75, 0.25, 0.2481], ["Si", 0.5, 0.5, 0.2481], ["Si", 0.75, 0.75, 0.2481], ["Si", 0.125, 0.375, 0.2068], ["Si", 0.375, 0.125, 0.2068], ["Si", 0.125, 0.875, 0.2068], ["Si", 0.375, 0.625, 0.2068], ["Si", 0.625, 0.375, 0.2068], ["Si", 0.875, 0.125, 0.2068], ["Si", 0.625, 0.875, 0.2068], ["Si", 0.875, 0.625, 0.2068], ["Si", 0.0, 0.25, 0.1654], ["Si", 0.25, 0.0, 0.1654], ["Si", 0.0, 0.75, 0.1654], ["Si", 0.25, 0.5, 0.1654], ["Si", 0.5, 0.25, 0.1654], ["Si", 0.75, 0.0, 0.1654], ["Si", 0.5, 0.75, 0.1654], ["Si", 0.75, 0.5, 0.1654], ["Si", 0.125, 0.125, 0.1241], ["Si", 0.375, 0.375, 0.1241], ["Si", 0.125, 0.625, 0.1241], ["Si", 0.375, 0.875, 0.1241], ["Si", 0.625, 0.125, 0.1241], ["Si", 0.875, 0.375, 0.1241], ["Si", 0.625, 0.625, 0.1241], ["Si", 0.875, 0.875, 0.1241], ["Si", 0.0052, 0.9969, 0.0804], ["Si", 0.2506, 0.252, 0.082], ["Si", 0.9968, 0.4991, 0.0813], ["Si", 0.2483, 0.7561, 0.0811], ["Si", 0.4991, 0.999, 0.0807], ["Si", 0.7542, 0.2503, 0.0834], ["Si", 0.4952, 0.5017, 0.0834], ["Si", 0.7516, 0.7504, 0.0817], ["Si", 0.1243, 0.3745, 0.0399], ["Si", 0.3756, 0.1311, 0.0391], ["Si", 0.1354, 0.8822, 0.0342], ["Si", 0.3732, 0.6284, 0.0414], ["Si", 0.6234, 0.3755, 0.0446], ["Si", 0.884, 0.131, 0.0412], ["Si", 0.6265, 0.8712, 0.0391], ["Si", 0.8759, 0.6276, 0.0383], ["Si", 0.0283, 0.2315, 0.9947], ["Si", 0.2483, 0.0328, 0.9908], ["Si", 0.0208, 0.7372, 0.9952], ["Si", 0.2282, 0.5229, 0.001], ["Si", 0.5234, 0.2402, 0.9997], ["Si", 0.737, 0.0245, 0.003], ["Si", 0.5173, 0.7251, 0.9983], ["Si", 0.7211, 0.512, 0.0011], ["Ga", 0.0373, 0.5496, 0.8485], ["O", 0.9437, 0.3164, 0.574], ["O", 0.2915, 0.4617, 0.961], ["O", 0.04, 0.5808, 0.5403], ["Ga", 0.594, 0.3407, 0.6601], ["Ga", 0.8214, 0.9217, 0.5841], ["O", 0.3555, 0.6385, 0.8046], ["O", 0.4216, 0.0097, 0.586], ["Ca", 0.1621, 0.7133, 0.776], ["O", 0.056, 0.1785, 0.7943], ["Ca", 0.5479, 0.4879, 0.9207], ["O", 0.7757, 0.472, 0.7946], ["Ca", 0.4242, 0.0709, 0.7792], ["O", 0.5531, 0.0896, 0.7188], ["O", 0.5314, 0.5224, 0.5456], ["O", 0.1755, 0.9179, 0.8046], ["O", 0.3097, 0.4517, 0.7217], ["O", 0.0876, 0.0038, 0.8761], ["O", 0.1937, 0.7698, 0.4654], ["O", 0.8916, 0.3644, 0.4273], ["Ca", 0.5143, 0.2306, 0.4586], ["Ga", 0.0519, 0.0313, 0.8187], ["Ca", 0.5346, 0.1813, 0.5721], ["Ca", 0.7644, 0.2323, 0.9441], ["Ga", 0.0669, 0.4278, 0.5707], ["O", 0.5648, 0.5078, 0.6501], ["O", 0.9711, 0.2851, 0.9525], ["O", 0.3768, 0.8707, 0.4304], ["O", 0.5866, 0.7965, 0.5113], ["O", 0.7896, 0.2675, 0.7381], ["O", 0.5055, 0.2935, 0.9537], ["O", 0.2183, 0.301, 0.8832], ["O", 0.5336, 0.3646, 0.7137], ["O", 0.4503, 0.729, 0.5825], ["O", 0.4121, 0.2863, 0.7879], ["Ga", 0.0718, 0.9279, 0.6487], ["O", 0.3265, 0.0167, 0.9495], ["O", 0.5167, 0.8779, 0.7797], ["Ca", 0.2847, 0.4144, 0.8189], ["O", 0.6479, 0.1503, 0.8002], ["Ga", 0.4299, 0.4596, 0.5072], ["O", 0.1599, 0.7811, 0.6548], ["O", 0.2974, 0.1602, 0.7205], ["O", 0.2015, 0.0948, 0.5316], ["O", 0.7692, 0.7798, 0.6943], ["O", 0.303, 0.5691, 0.5081], ["Ca", 0.371, 0.186, 0.9119], ["O", 0.4663, 0.772, 0.9565], ["O", 0.411, 0.2931, 0.5237], ["Ga", 0.3123, 0.7701, 0.6781], ["Ga", 0.6116, 0.7185, 0.5583], ["Ga", 0.8595, 0.3539, 0.6943], ["O", 0.3635, 0.5041, 0.8784], ["O", 0.1326, 0.3653, 0.519], ["O", 0.4883, 0.4422, 0.4549], ["O", 0.2068, 0.852, 0.5539], ["O", 0.6924, 0.3098, 0.5628], ["Ga", 0.9189, 0.7929, 0.8089], ["O", 0.5454, 0.0285, 0.4546], ["O", 0.8039, 0.7648, 0.4512], ["Ga", 0.6572, 0.1833, 0.8586], ["O", 0.8338, 0.5174, 0.6928], ["Ca", 0.4015, 0.5329, 0.6043], ["O", 0.5432, 0.6412, 0.7332], ["O", 0.7422, 0.6157, 0.5738], ["O", 0.7606, 0.2928, 0.6503], ["Ga", 0.172, 0.8617, 0.8592], ["O", 0.6954, 0.8705, 0.8819], ["Ga", 0.7817, 0.4518, 0.8501], ["Ca", 0.5976, 0.8829, 0.7132], ["Ca", 0.3909, 0.0917, 0.6643], ["O", 0.3442, 0.6104, 0.6642], ["O", 0.7263, 0.2213, 0.4567], ["Ca", 0.1047, 0.714, 0.5914], ["O", 0.9599, 0.763, 0.7551], ["O", 0.1158, 0.6169, 0.9858], ["O", 0.1021, 0.5482, 0.8993], ["Ca", 0.8764, 0.3045, 0.5012], ["Ga", 0.249, 0.2413, 0.5111], ["O", 0.8702, 0.8698, 0.5328], ["Ga", 0.2493, 0.0005, 0.577], ["Ga", 0.4393, 0.7336, 0.7676], ["O", 0.2914, 0.2541, 0.4556], ["O", 0.6306, 0.1329, 0.9925], ["O", 0.755, 0.4463, 0.9579], ["O", 0.0412, 0.5393, 0.4537], ["Ga", 0.2326, 0.4497, 0.9094], ["O", 0.1173, 0.1226, 0.4256], ["O", 0.5548, 0.6477, 0.8729], ["Ga", 0.3769, 0.3022, 0.7336], ["Ca", 0.3699, 0.7778, 0.5126], ["Ca", 0.691, 0.944, 0.8152], ["O", 0.9561, 0.8648, 0.6131], ["O", 0.759, 0.7379, 0.81], ["Ga", 0.7046, 0.714, 0.8641], ["Ca", 0.9323, 0.5529, 0.9372], ["Ca", 0.7671, 0.6276, 0.7478], ["O", 0.6242, 0.6217, 0.4238], ["O", 0.4834, 0.2511, 0.6316], ["Ca", 0.4904, 0.9058, 0.909], ["O", 0.1337, 0.1303, 0.9804], ["O", 0.0249, 0.3311, 0.7044], ["Ca", 0.1514, 0.4862, 0.6791], ["Ca", 0.0211, 0.2257, 0.8856], ["O", 0.8002, 0.0145, 0.9594], ["O", 0.0022, 0.9782, 0.6965], ["O", 0.785, 0.476, 0.5018], ["Ga", 0.8098, 0.2427, 0.598], ["O", 0.7703, 0.084, 0.5853], ["Ga", 0.8848, 0.8767, 0.719], ["O", 0.5191, 0.0983, 0.8742], ["O", 0.1665, 0.4914, 0.6094], ["Ca", 0.7312, 0.9317, 0.4822], ["O", 0.9582, 0.7662, 0.952], ["O", 0.6649, 0.843, 0.6], ["O", 0.7722, 0.9748, 0.7466], ["O", 0.4418, 0.8771, 0.6623], ["O", 0.6122, 0.6089, 0.9857], ["O", 0.0455, 0.7293, 0.8419], ["Ca", 0.8629, 0.6613, 0.5082], ["Ca", 0.8812, 0.936, 0.905], ["O", 0.9396, 0.995, 0.4564], ["Ga", 0.4583, 0.5313, 0.6994], ["O", 0.9025, 0.9526, 0.8236], ["Ca", 0.0676, 0.924, 0.5054], ["Ca", 0.6132, 0.3544, 0.7816], ["O", 0.3202, 0.8054, 0.8753], ["Ca", 0.9551, 0.3579, 0.782], ["Ga", 0.7006, 0.1265, 0.7438], ["Ga", 0.3933, 0.6609, 0.8592], ["Ga", 0.6944, 0.4707, 0.5474], ["Ga", 0.4943, 0.872, 0.6088], ["Ca", 0.0925, 0.1458, 0.7257], ["O", 0.944, 0.3987, 0.8538], ["O", 0.191, 0.0352, 0.6287], ["O", 0.8085, 0.1537, 0.8822], ["O", 0.6459, 0.3583, 0.8647], ["O", 0.3089, 0.7789, 0.7331], ["O", 0.1042, 0.51, 0.7989], ["Ca", 0.7413, 0.6365, 0.646], ["O", 0.8133, 0.593, 0.8805], ["Ga", 0.143, 0.5332, 0.4975]]}, "structure_after_r2scan": {"lattice_angstrom": [[10.88, 0.0, 0.0], [0.0, 10.88, 0.0], [0.0, 0.0, 32.885]], "sites_fractional": [["Si", 0.0084, 0.0258, 0.4149], ["Si", 0.229, 0.2176, 0.4128], ["Si", 0.9877, 0.4786, 0.4104], ["Si", 0.2621, 0.7684, 0.4174], ["Si", 0.4767, 0.9683, 0.4157], ["Si", 0.7762, 0.2682, 0.4135], ["Si", 0.5248, 0.5203, 0.4121], ["Si", 0.7328, 0.722, 0.4117], ["Si", 0.1315, 0.3699, 0.3724], ["Si", 0.3733, 0.1129, 0.3726], ["Si", 0.1195, 0.8758, 0.3762], ["Si", 0.3709, 0.6255, 0.3753], ["Si", 0.6273, 0.373, 0.3724], ["Si", 0.8729, 0.1252, 0.3709], ["Si", 0.6222, 0.8688, 0.3733], ["Si", 0.875, 0.6191, 0.3711], ["Si", 0.0006, 0.25, 0.3303], ["Si", 0.2445, 0.9942, 0.331], ["Si", 0.0003, 0.7498, 0.332], ["Si", 0.2516, 0.5001, 0.3316], ["Si", 0.4981, 0.2463, 0.332], ["Si", 0.7461, 0.9973, 0.3315], ["Si", 0.4965, 0.7474, 0.3312], ["Si", 0.7498, 0.4974, 0.3296], ["Si", 0.125, 0.125, 0.2895], ["Si", 0.375, 0.375, 0.2895], ["Si", 0.125, 0.625, 0.2895], ["Si", 0.375, 0.875, 0.2895], ["Si", 0.625, 0.125, 0.2895], ["Si", 0.875, 0.375, 0.2895], ["Si", 0.625, 0.625, 0.2895], ["Si", 0.875, 0.875, 0.2895], ["Si", 0.0, 0.0, 0.2481], ["Si", 0.25, 0.25, 0.2481], ["Si", 0.0, 0.5, 0.2481], ["Si", 0.25, 0.75, 0.2481], ["Si", 0.5, 0.0, 0.2481], ["Si", 0.75, 0.25, 0.2481], ["Si", 0.5, 0.5, 0.2481], ["Si", 0.75, 0.75, 0.2481], ["Si", 0.125, 0.375, 0.2068], ["Si", 0.375, 0.125, 0.2068], ["Si", 0.125, 0.875, 0.2068], ["Si", 0.375, 0.625, 0.2068], ["Si", 0.625, 0.375, 0.2068], ["Si", 0.875, 0.125, 0.2068], ["Si", 0.625, 0.875, 0.2068], ["Si", 0.875, 0.625, 0.2068], ["Si", 0.0, 0.25, 0.1654], ["Si", 0.25, 0.0, 0.1654], ["Si", 0.0, 0.75, 0.1654], ["Si", 0.25, 0.5, 0.1654], ["Si", 0.5, 0.25, 0.1654], ["Si", 0.75, 0.0, 0.1654], ["Si", 0.5, 0.75, 0.1654], ["Si", 0.75, 0.5, 0.1654], ["Si", 0.125, 0.125, 0.1241], ["Si", 0.375, 0.375, 0.1241], ["Si", 0.125, 0.625, 0.1241], ["Si", 0.375, 0.875, 0.1241], ["Si", 0.625, 0.125, 0.1241], ["Si", 0.875, 0.375, 0.1241], ["Si", 0.625, 0.625, 0.1241], ["Si", 0.875, 0.875, 0.1241], ["Si", 0.0046, 0.9979, 0.081], ["Si", 0.2488, 0.2539, 0.0823], ["Si", 0.9972, 0.4998, 0.0817], ["Si", 0.2466, 0.7571, 0.0819], ["Si", 0.4982, 0.0011, 0.0813], ["Si", 0.7547, 0.2495, 0.0841], ["Si", 0.4947, 0.5028, 0.0843], ["Si", 0.7495, 0.7525, 0.0817], ["Si", 0.1234, 0.376, 0.0394], ["Si", 0.3762, 0.1345, 0.0406], ["Si", 0.1355, 0.8848, 0.0352], ["Si", 0.372, 0.6299, 0.0429], ["Si", 0.6247, 0.377, 0.0468], ["Si", 0.8832, 0.1308, 0.0418], ["Si", 0.6244, 0.8764, 0.0389], ["Si", 0.8771, 0.6303, 0.0398], ["Si", 0.0266, 0.2298, 0.9957], ["Si", 0.2499, 0.0347, 0.9933], ["Si", 0.0193, 0.7415, 0.9972], ["Si", 0.227, 0.5285, 0.002], ["Si", 0.5223, 0.247, 0.0019], ["Si", 0.7341, 0.0302, 0.0032], ["Si", 0.5165, 0.7261, 0.0005], ["Si", 0.7255, 0.5123, 0.0044], ["Ga", 0.0357, 0.5503, 0.8493], ["O", 0.9449, 0.3401, 0.5702], ["O", 0.2957, 0.4778, 0.9608], ["O", 0.0485, 0.6044, 0.5358], ["Ga", 0.601, 0.3525, 0.6569], ["Ga", 0.814, 0.94, 0.5844], ["O", 0.3579, 0.646, 0.8029], ["O", 0.4247, 0.0244, 0.5871], ["Ca", 0.1596, 0.714, 0.7756], ["O", 0.0555, 0.1787, 0.7923], ["Ca", 0.5087, 0.5257, 0.9317], ["O", 0.7827, 0.4787, 0.7922], ["Ca", 0.4322, 0.0823, 0.7753], ["O", 0.5601, 0.0945, 0.7169], ["O", 0.5428, 0.5462, 0.5425], ["O", 0.1657, 0.9162, 0.8038], ["O", 0.3148, 0.4621, 0.7178], ["O", 0.084, 0.0093, 0.8752], ["O", 0.2074, 0.7218, 0.4615], ["O", 0.8895, 0.3672, 0.4238], ["Ca", 0.5174, 0.2374, 0.4569], ["Ga", 0.0452, 0.0333, 0.8175], ["Ca", 0.5437, 0.1929, 0.5717], ["Ca", 0.7603, 0.2393, 0.9439], ["Ga", 0.0755, 0.4483, 0.5646], ["O", 0.5679, 0.5191, 0.6468], ["O", 0.9681, 0.2778, 0.9531], ["O", 0.3721, 0.8672, 0.4334], ["O", 0.5846, 0.82, 0.512], ["O", 0.7952, 0.2698, 0.7383], ["O", 0.4994, 0.3047, 0.9566], ["O", 0.2204, 0.3042, 0.8855], ["O", 0.5409, 0.3768, 0.7114], ["O", 0.4511, 0.7438, 0.5813], ["O", 0.4171, 0.2972, 0.7854], ["Ga", 0.073, 0.9401, 0.6474], ["O", 0.3303, 0.0163, 0.9522], ["O", 0.5142, 0.8846, 0.7767], ["Ca", 0.2915, 0.4186, 0.82], ["O", 0.6444, 0.1471, 0.7985], ["Ga", 0.4367, 0.4739, 0.5069], ["O", 0.1592, 0.7923, 0.6523], ["O", 0.3035, 0.1717, 0.7194], ["O", 0.1985, 0.1231, 0.5365], ["O", 0.7757, 0.7858, 0.6922], ["O", 0.3087, 0.5773, 0.5165], ["Ca", 0.3741, 0.1892, 0.9146], ["O", 0.4681, 0.7495, 0.9553], ["O", 0.4179, 0.3084, 0.5243], ["Ga", 0.3107, 0.7776, 0.676], ["Ga", 0.6125, 0.7306, 0.5566], ["Ga", 0.8622, 0.3601, 0.6944], ["O", 0.352, 0.5181, 0.8787], ["O", 0.1381, 0.3818, 0.5155], ["O", 0.482, 0.4493, 0.4539], ["O", 0.2072, 0.8738, 0.5511], ["O", 0.6832, 0.3412, 0.572], ["Ga", 0.9148, 0.7933, 0.809], ["O", 0.5376, 0.0334, 0.4549], ["O", 0.7982, 0.7745, 0.4515], ["Ga", 0.6572, 0.1852, 0.8571], ["O", 0.8335, 0.5234, 0.6917], ["Ca", 0.398, 0.5477, 0.599], ["O", 0.5433, 0.6549, 0.7295], ["O", 0.7495, 0.6363, 0.5723], ["O", 0.7683, 0.2993, 0.6504], ["Ga", 0.1663, 0.866, 0.8585], ["O", 0.6919, 0.871, 0.8818], ["Ga", 0.7812, 0.454, 0.8479], ["Ca", 0.6021, 0.887, 0.7109], ["Ca", 0.3968, 0.1009, 0.6635], ["O", 0.3462, 0.6203, 0.6605], ["O", 0.7322, 0.2238, 0.4584], ["Ca", 0.1075, 0.7297, 0.5885], ["O", 0.958, 0.7645, 0.7554], ["O", 0.1156, 0.6229, 0.9871], ["O", 0.091, 0.5458, 0.9013], ["Ca", 0.9127, 0.342, 0.4943], ["Ga", 0.2554, 0.2598, 0.5109], ["O", 0.8603, 0.8925, 0.5329], ["Ga", 0.2545, 0.0175, 0.5774], ["Ga", 0.4362, 0.741, 0.7643], ["O", 0.2971, 0.2529, 0.4558], ["O", 0.6284, 0.1395, 0.9931], ["O", 0.76, 0.4504, 0.9609], ["O", 0.0347, 0.526, 0.4548], ["Ga", 0.2265, 0.4548, 0.9104], ["O", 0.1175, 0.1263, 0.4277], ["O", 0.5471, 0.6563, 0.8747], ["Ga", 0.3841, 0.3153, 0.731], ["Ca", 0.3742, 0.7918, 0.511], ["Ca", 0.6856, 0.9429, 0.8145], ["O", 0.9586, 0.8876, 0.6099], ["O", 0.7541, 0.739, 0.8097], ["Ga", 0.6993, 0.714, 0.8638], ["Ca", 0.9214, 0.5682, 0.938], ["Ca", 0.7663, 0.6329, 0.7459], ["O", 0.6243, 0.6243, 0.4255], ["O", 0.4878, 0.2581, 0.6318], ["Ca", 0.4888, 0.904, 0.9114], ["O", 0.1357, 0.1315, 0.9823], ["O", 0.0281, 0.3408, 0.7048], ["Ca", 0.1563, 0.4911, 0.6753], ["Ca", 0.0213, 0.2289, 0.8866], ["O", 0.793, 0.0188, 0.959], ["O", 0.0057, 0.984, 0.6965], ["O", 0.7928, 0.4915, 0.5019], ["Ga", 0.8155, 0.2637, 0.596], ["O", 0.7694, 0.1049, 0.5842], ["Ga", 0.8896, 0.8803, 0.7185], ["O", 0.5221, 0.1018, 0.8763], ["O", 0.1661, 0.509, 0.6063], ["Ca", 0.7292, 0.9484, 0.4796], ["O", 0.9557, 0.7737, 0.9541], ["O", 0.6647, 0.8579, 0.6012], ["O", 0.7751, 0.975, 0.7465], ["O", 0.4412, 0.8855, 0.662], ["O", 0.6152, 0.6105, 0.9911], ["O", 0.0401, 0.7291, 0.8426], ["Ca", 0.8658, 0.6808, 0.5075], ["Ca", 0.875, 0.9431, 0.9047], ["O", 0.9462, 0.9937, 0.458], ["Ga", 0.4628, 0.5421, 0.6953], ["O", 0.8972, 0.9528, 0.8243], ["Ca", 0.0461, 0.9753, 0.5162], ["Ca", 0.6206, 0.3565, 0.7804], ["O", 0.3147, 0.8123, 0.8754], ["Ca", 0.9615, 0.3629, 0.7811], ["Ga", 0.7067, 0.128, 0.743], ["Ga", 0.3892, 0.6703, 0.8575], ["Ga", 0.7031, 0.487, 0.547], ["Ga", 0.495, 0.8836, 0.6085], ["Ca", 0.0984, 0.1532, 0.7242], ["O", 0.9429, 0.3995, 0.8525], ["O", 0.1939, 0.0478, 0.6293], ["O", 0.807, 0.1575, 0.8821], ["O", 0.6453, 0.3572, 0.8559], ["O", 0.302, 0.7804, 0.7312], ["O", 0.1113, 0.5122, 0.801], ["Ca", 0.745, 0.6451, 0.6441], ["O", 0.8077, 0.593, 0.8797], ["Ga", 0.1555, 0.5747, 0.4912]]}, "definitions": "The barrier for holes is the channel's valence edge less the insulator's, and that for electrons is the insulator's conduction edge less the channel's. By our own rule, the glass's valence edge passes over one filled level for every 20 anions, which in oxides usually puts it 0.2 to 0.7 eV under the highest, and with nitrogen can put it further. Its conduction edge passes over up to as many empty levels that are spread over fewer than ten atoms.", "run_times": ["r²SCAN and HSE06 on the channel's crystal in our DFT code (8 atoms): 26 s on 16 vCPUs (Intel Xeon).", "melt, quench and vibrations of the glass with PET-MAD, 6 runs (117 atoms): 2,626 to 3,286 s each on 4 vCPUs (AMD EPYC).", "r²SCAN relaxation of the glass in our DFT code, 6 runs (117 atoms): 103 to 549 s each on 16 vCPUs (AMD EPYC, Intel Xeon).", "levels of the glass in our DFT code, once with HSE06 and twice with dielectric-dependent PBE0, 6 runs (117 atoms): 407 to 944 s each on 16 vCPUs (AMD EPYC, Intel Xeon).", "melt and quench of the insulator on the channel with PET-MAD, 10 runs (230 atoms): 613 to 1,290 s each on 16 vCPUs (AMD EPYC, Intel Xeon).", "r²SCAN relaxation of the stack in our DFT code, 10 runs (230 atoms): 134 to 285 s each on 16 vCPUs (AMD EPYC, Intel Xeon)."]}